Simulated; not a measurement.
{"formula": "C10H10Br4Cl2CuN2", "space_group": "C2/c", "property": "relaxed structure and formation energy", "method": {"name": "r²SCAN+rVV10", "program": "dft", "known_error": "On molecular and organic crystals with hydrogen in our tests, none with a Hubbard U, it put 14 formation energies 0.1 eV per atom below their measured enthalpies, and made volumes 5% too small, on average. Its competing phases and elements may have used any of our builds. Put on one zero, their energies agreed within 0.13 meV per atom in nine of ten, but about one magnetic run in fifty ended in another state."}, "notes": ["The hull is built from a list of measured and predicted phases of these elements, in the same method. Most of those were relaxed by a learned potential and then loosely by DFT, which in a few left the potential's cell as it was.", "In our tests the cohesive energies of 22 transition metals missed by 0.4 eV per atom on average, and a compound carries its elements' errors in proportion.", "The formation energy leaves out zero-point energy, which matters with so much hydrogen, and in our tests those of compounds rich in N–H bonds lay 0.06 to 0.19 eV per atom below their measured enthalpies.", "The cohesive energy is relative to free atoms, and not to free molecules.", "An organic compound can lie far above the hull and still keep, since its bonds change only over high barriers.", "The groups are judged by their atoms' distances, and leave out bonds to metals.", "A label such as H1 counts that element's sites, in the structure's order.", "Our list of phases has no other structure of this formula, so none was compared.", "r²SCAN binds monovalent Cu in halides too weakly against divalent Cu and the metal, by 0.3 to 0.5 eV for each Cu atom in our tests against measurement. So it makes the real CuCl, CuBr and CuI unstable, and halides with less Cu too stable.", "Without a U, the gap in r²SCAN+rVV10 of a compound with moments on an open d shell can be several times too narrow.", "r²SCAN+rVV10 can choose the wrong magnetic order, or give one to a crystal that really has none."], "values": {"formation_energy_eV_per_atom": -0.178, "energy_above_hull_meV_per_atom": 201, "cohesive_energy_eV_per_atom": 4.41, "band_gap_eV": 0.79, "gap_is_direct": false, "least_direct_gap_eV": 0.8, "density_g_per_cm3": 2.41, "volume_Å3_per_atom": 14.53, "magnetic_order": "antiferromagnetic", "kind_of_order_is_decided_in_this_method": true, "net_moment_μB_per_formula_unit": 0.0, "covalent_groups_of_non_metals_per_formula_unit": {"C5H5ClN": 2}, "dimensions_of_bonding": 0, "is_polar": false, "nearest_neighbours_Å": {"N–H": 1.03, "H–C": 1.08, "C–C": 1.38, "C–Cl": 1.72, "Cu–Br": 2.37}, "neighbours": {"N": "1 H at 1.03 Å and 2 C at 1.34 Å (C–N–C 123°)", "H1, H3, H4 and H5": "1 C at 1.08 Å", "H2": "1 N at 1.03 Å, facing 1 Br at 2.50 Å (N–H···Br 140°)", "Cu": "4 Br (2 at 2.37 and 2 at 2.39 Å) [CuBr₄ tetrahedron, angles 97 to 126°]", "C1 and C3": "1 H at 1.08 Å, 1 N at 1.34 Å and 1 C at 1.38 Å (N–C–C 120°)", "C2 and C5": "1 H at 1.08 Å and 2 C at 1.38 to 1.39 Å (C–C–C 118°)", "C4": "2 C at 1.39 Å (121° apart) and 1 Cl at 1.72 Å", "Br1 and Br2": "1 Cu at 2.37 to 2.39 Å", "Cl": "1 C at 1.72 Å"}, "lowest_mixture_of_other_formulas": [{"formula": "NH4Br", "space_group": "P-43m", "share_of_atoms": 0.414, "formation_energy_eV_per_atom": -0.6, "structure_is_from": "the Materials Project"}, {"formula": "C", "share_of_atoms": 0.345}, {"formula": "HCl", "space_group": "Cmc2_1", "share_of_atoms": 0.138, "formation_energy_eV_per_atom": -0.632, "structure_is_from": "the Materials Project"}, {"formula": "CuBr2", "space_group": "C2/m", "share_of_atoms": 0.103, "formation_energy_eV_per_atom": -0.422, "structure_is_from": "the Materials Project"}], "energy_above_that_mixture_meV_per_atom": 201}, "structure": {"cell": {"a": 16.899, "b": 7.437, "c": 13.594, "beta": 99.36}, "sites": [["N", "8f", 0.101, 0.2012, 0.1141], ["H", "8f", 0.0131, 0.2269, 0.9897], ["H", "8f", 0.063, 0.2552, 0.1579], ["H", "8f", 0.0996, 0.0854, 0.877], ["H", "8f", 0.1904, 0.1748, 0.236], ["H", "8f", 0.2143, 0.467, 0.8662], ["Cu", "4e", 0, 0.5542, 0.25], ["C", "8f", 0.0734, 0.1798, 0.0165], ["C", "8f", 0.1213, 0.1013, 0.9559], ["C", "8f", 0.1747, 0.1505, 0.1568], ["C", "8f", 0.1983, 0.0475, 0.9988], ["C", "8f", 0.2258, 0.0728, 0.1], ["Br", "8f", 0.0812, 0.3401, 0.3523], ["Br", "8f", 0.0978, 0.255, 0.6986], ["Cl", "8f", 0.2389, 0.4524, 0.5738]], "relaxed_in": "r²SCAN+rVV10", "before_relaxation": {"source": "a measured one from the Crystallography Open Database", "space_group": "C2/c", "cell": {"a": 17.01, "b": 7.673, "c": 13.804, "beta": 98.45}, "sites": [["N", "8f", 0.1002, 0.1974, 0.1133], ["H", "8f", 0.0232, 0.2148, 0.9934], ["H", "8f", 0.0699, 0.2463, 0.15], ["H", "8f", 0.1045, 0.0962, 0.8922], ["H", "8f", 0.1885, 0.1545, 0.2203], ["H", "8f", 0.2276, 0.4656, 0.8753], ["Cu", "4e", 0, 0.5559, 0.25], ["C", "8f", 0.0742, 0.1785, 0.0189], ["C", "8f", 0.1219, 0.1064, 0.959], ["C", "8f", 0.1724, 0.1424, 0.1533], ["C", "8f", 0.1963, 0.0485, 0.9988], ["C", "8f", 0.2217, 0.0698, 0.0973], ["Br", "8f", 0.0807, 0.3484, 0.3491], ["Br", "8f", 0.0961, 0.2592, 0.6985], ["Cl", "8f", 0.2419, 0.4551, 0.5742]]}}, "measured": ["Measured at 295 K: a = 17.010 Å, b = 7.673 Å, c = 13.804 Å and β = 98.45° (Awwadi et al., Crystal Growth & Design, 2007; COD 4503892). The relaxed volume is 5.4% smaller. In the measured cell, the relaxed fractional coordinates put every atom but H within 0.09 Å of its measured place, and every H within 0.27 Å. A measured place of H is often rough, above all where it was found with X-rays, which hardly see H and put it too near the atom that it is bonded to."], "notes_on_the_results": {"notes": ["DFT reaches this structure both by itself and after a learned potential has taken the relaxation's first steps. No distortion of lower symmetry was looked for, except any that an order of spins or orbitals brings, so the crystal may be unstable against one.", "Its volume ends 5% smaller than in the measured structure from which it began. The calculation leaves out thermal and zero-point expansion.", "The strongest bonds, judged by their lengths, form separate C₅H₅NCl and CuBr₄ groups, and the shortest contact between those is H–Br at 2.50 Å. Between atoms other than H it is N–Br at 3.35 Å.", "The formation energy is relative to N₂ molecules, H₂ molecules, fcc Cu, graphite, solid Br₂ and Cl₂ molecules.", "The band gap is indirect, from Γ to a point near k = (0.94, 0.39, −0.5). The least direct gap lies at the zone-boundary point k = (0, 0, 0.5). Here k is in the reciprocal axes of the conventional cell."]}, "run_times": {"relaxation_and_ground_state": ["The learned potential PET-MAD, first guess at the structure, which DFT may not use (58 atoms): 25 s on 4 vCPUs (AMD EPYC).", "r²SCAN+rVV10 single point, 17 runs: from 16 s (58 atoms, 16 k-points, light settings) to 2.3 min (116 atoms, 12 k-points, spin-polarised, light settings) on 16 vCPUs, summing to 16 min.", "r²SCAN+rVV10 relaxation, 5 runs (58 atoms, spin-polarised): from 38 s (15 k-points, 7 steps) to 4.2 min (24 k-points, 12 steps) on 16 vCPUs (Intel Xeon), summing to 12 min.", "r²SCAN+rVV10 single point with band energies, 2 runs (58 atoms, 60 k-points, spin-polarised): 4.8 min (bands at 51 k-points) and 5.2 min (bands at 65 k-points) on 16 vCPUs (Intel Xeon).", "Together these used 10 vCPU-hours."]}}